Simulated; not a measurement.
{"formula": "Sc2RhCuAl4", "space_group": "Amm2", "property": "electric field gradients and quadrupole couplings", "method": {"name": "r²SCAN", "program": "dft", "known_error": "In our tests on 74 crystals, 83 quadrupole couplings of various elements lay typically 10% from the measured ones, and within 25% four times in five, though small ones can be far off."}, "notes": ["The gradients are for atoms at rest. Vzz is the tensor's principal value of largest size. A coupling is the size of eQVzz/h, for the isotope's tabulated quadrupole moment Q (Stone, IAEA, INDC(NDS)-0833, 2021). A site's number counts its element's sites in the structure's order."], "structure": {"cell": {"a": 6.745, "b": 4.085, "c": 9.656}, "sites": [["Sc", "2a", 0, 0, 0], ["Sc", "2b", 0.5, 0, 0.1412], ["Rh", "2a", 0, 0, 0.279], ["Cu", "2b", 0.5, 0, 0.8602], ["Al", "4c", 0.2005, 0, 0.7124], ["Al", "4c", 0.3038, 0, 0.4283]], "relaxed_in": "r²SCAN", "starting_structure": "a calculated one from the Open Quantum Materials Database"}, "values": {"sites": {"Sc1": {"Vzz_1e21_V_per_m2": -4.27, "asymmetry": 0.77, "isotope": "45Sc", "quadrupole_coupling_size_MHz": 22.7, "highest_NQR_line_MHz": 4.56}, "Sc2": {"Vzz_1e21_V_per_m2": -1.98, "asymmetry": 0.77, "isotope": "45Sc", "quadrupole_coupling_size_MHz": 10.5, "highest_NQR_line_MHz": 2.11}, "Rh": {"Vzz_1e21_V_per_m2": 3.43, "asymmetry": 0.09}, "Cu": {"Vzz_1e21_V_per_m2": 3.13, "asymmetry": 0.25, "Vzz_axis": "along a", "isotope": "63Cu", "quadrupole_coupling_size_MHz": 16.6, "highest_NQR_line_MHz": 8.41}, "Al1": {"Vzz_1e21_V_per_m2": 2.12, "asymmetry": 0.37, "isotope": "27Al", "quadrupole_coupling_size_MHz": 7.52, "highest_NQR_line_MHz": 2.2}, "Al2": {"Vzz_1e21_V_per_m2": -1.38, "asymmetry": 0.7, "isotope": "27Al", "quadrupole_coupling_size_MHz": 4.9, "highest_NQR_line_MHz": 1.36}}}, "ground_state": {"method": "r²SCAN", "program": "dft", "energy_above_hull_meV_per_atom": 13, "magnetic_order": "none"}, "notes_on_the_results": {"notes": ["By Löwdin's projections, Cu's d orbitals hold 9.67 electrons, and dxy + dx²−y² − (dxz + dyz)/2 − dz² is 0.00, with z along the axis of Vzz. These counts move charge from anions to cations, so they compare only between sites with like neighbours, and to about 0.03 electron. A positive imbalance makes Vzz more positive, but uneven p orbitals, which aren't counted, often outweigh it.", "At Sc1, Sc2, Rh, Al1 and Al2, a coarser mesh of k-points may change the gradient by up to a quarter, or by 0.04 × 10²¹ V/m² where it is small."]}, "run_times": {"this_property": ["r²SCAN single point with electric field gradients, 2 runs (8 atoms): 19 s (1,536 k-points) and 31 s (2,880 k-points) on 16 vCPUs (AMD EPYC).", "r²SCAN single point (8 atoms, 750 k-points): 53 s on 4 vCPUs (AMD EPYC).", "Together these used 17 vCPU-minutes."]}}